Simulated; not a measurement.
{"formula": "LiHfIrSi", "space_group": "F-43m", "property": "spin–orbit splittings at the band edges", "method": {"name": "r²SCAN with spin–orbit coupling", "program": "dft", "known_error": "In our tests on 11 semiconductors with no atom heavier than tellurium, r²SCAN's split-off energies were typically 5% under the measured ones (in Carrier and Wei, arXiv:cond-mat/0403409), while its gaps are usually too narrow, and its spin splittings have had only one test against measurement (Sakano et al., arXiv:1205.3005)."}, "notes": ["The bands, and so the gap, were made self-consistent with spin–orbit coupling, with no atom moved.", "Coordinates of k are in the reciprocal axes of the conventional cell.", "The remaining notes are on the crystal's structure and ground state.", "In an intermetallic compound, boride, carbide or silicide of a transition metal, the gap in r²SCAN can be too wide as well as too narrow."], "structure": {"cell": {"a": 6.149}, "sites": [["Li", "4a", 0, 0, 0], ["Hf", "4c", 0.25, 0.25, 0.25], ["Ir", "4b", 0.5, 0.5, 0.5], ["Si", "4d", 0.75, 0.75, 0.75]], "relaxed_in": "r²SCAN", "starting_structure": "a calculated one from the Open Quantum Materials Database"}, "values": {"r²SCAN_gap_without_the_coupling_eV": 1.98, "r²SCAN_gap_with_the_coupling_eV": 1.94, "valence_top_at": "near k = (0.46, 0.46, 0.46)", "conduction_bottom_at": "X", "valence_spin_splitting_meV": 50, "valence_spin_splitting_coefficient_α_eV_Å": 0.34, "conduction_spin_splitting_meV": 0, "conduction_spin_splitting_coefficient_α_eV_Å": 0.16}, "ground_state": {"method": "r²SCAN", "program": "dft", "energy_above_hull_meV_per_atom": 0, "magnetic_order": "none"}, "notes_on_the_results": {"notes": ["Without the coupling, neither edge is a threefold level that lies clear of the other bands, so no split-off energy is given.", "Spins at the valence edge: the band's two branches lie 50 meV apart. The edge lies 0.074 Å⁻¹ from L, where time reversal makes them meet, and 12 meV higher than the band there. Near L they part by 2αk, with a linear coefficient α of 0.34 eV Å along [1 1 1] and next to nothing across it. The two branches carry next to no spin.", "Spins at the conduction edge: the band's two branches lie within 1 meV of each other. Near X they part by 2αk, with a linear coefficient α of 0.16 eV Å across [1 0 0] and next to nothing along it. The spins turn the opposite way to k as k goes round the point, in Dresselhaus's pattern. Their component along any one axis makes up at most 50% of their squared length, with each direction of k weighted by its splitting squared. The points that are equivalent to it, or nearly, have other axes, and over them all the share is 33%. Rashba's pattern makes up 0% of the spins' squared length, with the same weights."]}, "run_times": {"this_property": ["r²SCAN+SOC single point with band energies (4 atoms, 6×6×6 k-mesh, with a search for the band edges over many further k-points): 15 s on 4 vCPUs (Intel Xeon)."]}}